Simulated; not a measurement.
{"formula": "BaZnBi2", "space_group": "I4/mmm", "property": "phonon-limited electrical resistivity", "method": {"name": "An attempt at harmonic phonons and their coupling to the electrons by linear response in r²SCAN, without spin–orbit coupling", "program": "dft", "known_error": "In our tests, several metals that have been made had an imaginary phonon in PBEsol, and of the 48 that didn't, three had one in r²SCAN."}, "notes": ["The second relaxation and the linear response have no dispersion forces."], "structure": {"cell": {"a": 4.608, "c": 23.812}, "sites": [["Ba", "4e", 0, 0, 0.1196], ["Zn", "4d", 0, 0.5, 0.25], ["Bi", "4c", 0, 0.5, 0], ["Bi", "4e", 0, 0, 0.3197]], "relaxed_in": "r²SCAN+rVV10", "starting_structure": "a calculated one from the Materials Project"}, "values": {"resistivity_300K_microohm_cm": null}, "ground_state": {"method": "r²SCAN+rVV10", "program": "dft", "energy_above_hull_meV_per_atom": 1, "magnetic_order": "none"}, "notes_on_the_results": {"notes": ["No value is given. In r²SCAN it has an imaginary harmonic phonon, of 7.7i meV at Γ. The crystal may distort, or be held by its atoms' own motion, or the functional may be wrong. Over the two modes of that frequency, Bi has 100% of the atoms' mean square displacement. That displacement is 100% in the plane of a and b. Of the mean square motion between Bi and its nearest neighbours (Bi and Zn), 50% is along the bonds and the rest across them. The run stops at the first phonon past about 2.5i meV, so any that it hadn't reached may be more strongly imaginary. For the linear response, the crystal was first relaxed again in r²SCAN, where its volume is 2.5% larger. Spin–orbit coupling is left out, which may matter with Bi."]}, "run_times": {"this_property": ["r²SCAN single point, 2 runs (8 atoms): 9 s (49 k-points) and 18 s (324 k-points) on 4 vCPUs (AMD EPYC).", "r²SCAN relaxation (8 atoms, 144 k-points, 7 steps): 29 s on 4 vCPUs (AMD EPYC).", "r²SCAN DFPT electron–phonon coupling with its ground state, Boltzmann resistivity and Eliashberg equations, stopped early after an imaginary phonon (8 atoms, 72 k-points, 9-point q-mesh): 4.4 min on 16 vCPUs (AMD EPYC).", "Together these used 75 vCPU-minutes."]}}